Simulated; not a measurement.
{"formula": "Na4SrSb2", "space_group": "R-3m", "property": "band gap", "method": {"name": "HSE06, without phonons or spin–orbit coupling, but for the values that name the coupling", "program": "dft", "known_error": "In our tests on 150 semiconductors to which it gave 1 to 4 eV, HSE06 missed the measured gap by 0.3 eV on average, and was up to about 1 eV too narrow in ionic ones."}, "notes": ["HSE06's band edges were sought on its k-mesh, at points where the ground state's bands lie at or near their edges, and where its own levels pointed to a narrower gap. So a place that symmetry doesn't fix is usually taken from those bands, and is only rough.", "The change that spin–orbit coupling makes to the gap is from HSE06 made self-consistent with it.", "In our tests on 16 gaps under 4 eV, HSE06 with the coupling was 0.2 eV narrower than measured on average, and it can be 1 eV narrower in an ionic crystal.", "Coordinates of k are in the reciprocal axes of the conventional cell."], "structure": {"cell": {"a": 5.233, "c": 26.063}, "sites": [["Na", "6c", 0, 0, 0.1372], ["Na", "6c", 0, 0, 0.4066], ["Sr", "3a", 0, 0, 0], ["Sb", "6c", 0, 0, 0.2587]], "relaxed_in": "r²SCAN+rVV10", "starting_structure": "a calculated one from the Alexandria database"}, "values": {"band_gap_eV": 1.33, "gap_type": "indirect, but nearly direct", "valence_top_at": "near k = (0.06, 0.05, 0)", "conduction_bottom_at": "Γ", "least_direct_gap_eV": 1.35, "least_direct_gap_at": "Γ", "band_gap_with_spin_orbit_eV": 1.2, "gap_type_with_spin_orbit": "direct, or nearly so", "least_direct_gap_with_spin_orbit_eV": 1.2}, "ground_state": {"method": "r²SCAN+rVV10", "program": "dft", "energy_above_hull_meV_per_atom": 29, "band_gap_eV": 1.3, "band_gap_with_spin_orbit_eV": 1.18, "magnetic_order": "none"}, "notes_on_the_results": {"notes": ["At their nearest, the two edges' k-points lie 0.13 Å⁻¹ apart."]}, "run_times": {"this_property": ["HSE06 single point with band energies, 2 runs (7 atoms): 12 s (25 k-points, bands at 1 k-point) and 24 s (75 k-points, bands at 3 k-points) on 16 vCPUs.", "HSE06+SOC single point with band energies (7 atoms, 25 k-points, bands at 1 k-point): 33 s on 16 vCPUs (Intel Xeon).", "Together these used 18 vCPU-minutes."]}}